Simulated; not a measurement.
{"formula": "Rb2Cr2O7", "space_group": "P-1", "property": "spin–orbit splittings at the band edges", "method": {"name": "r²SCAN with spin–orbit coupling", "program": "dft", "known_error": "In our tests on 11 semiconductors with no atom heavier than tellurium, r²SCAN's split-off energies were typically 5% under the measured ones (in Carrier and Wei, arXiv:cond-mat/0403409), while its gaps are usually too narrow, and its spin splittings have had only one test against measurement (Sakano et al., arXiv:1205.3005)."}, "notes": ["The bands, and so the gap, were made self-consistent with spin–orbit coupling, with no atom moved.", "The crystal has an inversion, which with time reversal keeps every level twofold, so no band's spins are split.", "Coordinates of k are in the reciprocal axes of the conventional cell.", "The remaining notes are on the crystal's structure and ground state.", "In a chromate or an alkali metal's vanadate, the gap in r²SCAN can be too wide, as four were by 15 to 23% in our tests."], "values": {"r²SCAN_gap_without_the_coupling_eV": 3.05, "r²SCAN_gap_with_the_coupling_eV": 3.05, "valence_top_at": "zone-boundary point k = (0, 0.5, 0.5)", "conduction_bottom_at": "zone-boundary point k = (0.5, 0, 0.5)", "valence_spin_splitting_meV": 0, "valence_spin_splitting_coefficient_α_eV_Å": 0, "conduction_spin_splitting_meV": 0, "conduction_spin_splitting_coefficient_α_eV_Å": 0}, "structure": {"cell": {"a": 7.634, "b": 7.711, "c": 13.563, "alpha": 82.1, "beta": 87.63, "gamma": 87.13}, "sites": [["Rb", "2i", 0.0595, 0.197, 0.344], ["Rb", "2i", 0.2877, 0.6192, 0.1567], ["Rb", "2i", 0.2733, 0.2889, 0.6368], ["Rb", "2i", 0.386, 0.8789, 0.8614], ["Cr", "2i", 0.1503, 0.1308, 0.09], ["Cr", "2i", 0.2021, 0.7159, 0.415], ["Cr", "2i", 0.2103, 0.3903, 0.8941], ["Cr", "2i", 0.435, 0.7464, 0.6092], ["O", "2i", 0.0121, 0.9541, 0.845], ["O", "2i", 0.0386, 0.8451, 0.4396], ["O", "2i", 0.0731, 0.2689, 0.9842], ["O", "2i", 0.0883, 0.4893, 0.8083], ["O", "2i", 0.1283, 0.5483, 0.3746], ["O", "2i", 0.2554, 0.2467, 0.156], ["O", "2i", 0.2842, 0.9809, 0.0552], ["O", "2i", 0.3124, 0.6434, 0.5267], ["O", "2i", 0.314, 0.5269, 0.9467], ["O", "2i", 0.3323, 0.8159, 0.3326], ["O", "2i", 0.3173, 0.9034, 0.6494], ["O", "2i", 0.3493, 0.2564, 0.8476], ["O", "2i", 0.3886, 0.1822, 0.4465], ["O", "2i", 0.4802, 0.5984, 0.701]], "relaxed_in": "r²SCAN", "starting_structure": "a calculated one from the Materials Project"}, "ground_state": {"method": "r²SCAN", "program": "dft", "energy_above_hull_meV_per_atom": 0, "magnetic_order": "none"}, "notes_on_the_results": {"notes": ["Without the coupling, neither edge is a threefold level that lies clear of the other bands, so no split-off energy is given."]}, "run_times": {"this_property": ["r²SCAN+SOC single point with band energies (44 atoms, 18 k-points, with a search for the band edges over many further k-points): 41 s on 16 vCPUs (AMD EPYC)."]}}